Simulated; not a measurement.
{"formula": "V2O5", "space_group": "Pbam", "property": "relaxed structure and formation energy", "method": {"name": "r²SCAN", "program": "dft", "known_error": "On oxides and halides in our tests, it missed measured formation enthalpies by 0.07 eV per atom and volumes by 1% on average. Its competing phases and elements may have used any of our builds. Put on one zero, their energies agreed within 0.13 meV per atom in nine of ten, but about one magnetic run in fifty ended in another state."}, "notes": ["The hull is built from a list of measured and predicted phases of these elements, in the same method. Most of those were relaxed by a learned potential and then loosely by DFT, which in a few left the potential's cell as it was.", "In our tests the cohesive energies of 22 transition metals missed by 0.4 eV per atom on average, and a compound carries its elements' errors in proportion.", "A label such as O1 counts that element's sites, in the structure's order.", "The formation energy is relative to bcc V and O₂ molecules.", "The gap in r²SCAN is typically 20 to 30% too narrow, by our tests."], "caution": "Some of these results are doubtful; see the notes after them.", "values": {"formation_energy_eV_per_atom": -2.416, "energy_above_hull_meV_per_atom": 62, "cohesive_energy_eV_per_atom": 5.78, "band_gap_eV": 1.66, "gap_is_direct": false, "least_direct_gap_eV": 1.7, "density_g_per_cm3": 3.16, "volume_Å3_per_atom": 13.65, "magnetic_order": "none", "dimensions_of_bonding": 3, "is_polar": false, "nearest_neighbours_Å": {"V–O": 1.61}, "neighbours": {"V": "5 O (4 at 1.61 to 1.79 and 1 at 2.18 Å)", "O1": "2 V at 1.77 Å (180° apart)", "O2": "2 V at 1.61 and 2.18 Å (152° apart)", "O3": "2 V at 1.79 Å (129° apart)"}, "shortest_distances_of_other_pairs_Å": {"V–V": 3.22}, "lowest_mixture_of_other_formulas": [{"formula": "V5O12", "space_group": "P2_1/c", "share_of_atoms": 0.971, "formation_energy_eV_per_atom": -2.481, "structure_is_from": "the Materials Project"}, {"formula": "O2", "space_group": "C2/m", "share_of_atoms": 0.029, "formation_energy_eV_per_atom": -0.028, "structure_is_from": "the Materials Project"}], "energy_above_that_mixture_meV_per_atom": -5}, "measured": ["Measured on V2O5 (Pmmn): band gap 2.06 eV (powder, diffuse reflectance).", "Measured on V2O5 (Pmmn): band gap 2.1 eV.", "Measured on V2O5 (Pmmn): cohesive energy 5.56 eV per atom.", "Measured on V2O5 (Pmmn): cohesive energy 5.68 eV per atom (atomization enthalpy at 298 K, from measured heats, thermochemical cycle).", "Measured on V2O5 (rhombic, Pmmn): density 3.357 g/cm³ (291 K).", "Measured on V2O5 (Pmmn): density 3.32 g/cm³ (293 K).", "Measured on V2O5 (Pmmn): density 3.35 g/cm³ (298 K).", "Measured on V2O5 (Pmmn): formation enthalpy -1551 kJ/mol (powder, 298 K, standard enthalpy quoted from the CRC Handbook).", "Measured on V2O5 (Pmmn): formation enthalpy -1551.3 kJ/mol (298 K).", "Measured on V2O5 (Pmmn): formation enthalpy -2.296 eV/atom (298.15 K).", "Measured on V2O5 (layered bulk V2O5, Pmmn): optical gap 2.35 eV (optical measurement from earlier literature).", "Measured on V2O5 (Pmmn): smallest direct gap 2.3 eV (powder, diffuse reflectance).", "Measured on V2O5 (Pmmn): volume 12.65 Å³/atom (diffraction).", "Measured on V2O5 (Pmmn): volume 12.80 Å³/atom (292 K, diffraction)."], "structure": {"cell": {"a": 4.875, "b": 12.166, "c": 3.222}, "sites": [["V", "4g", 0.1268, 0.1363, 0], ["O", "2a", 0, 0, 0], ["O", "4g", -0.1519, 0.2079, 0], ["O", "4h", 0.2152, 0.6283, 0.5]], "relaxed_in": "r²SCAN", "before_relaxation": {"source": "a calculated one from the Materials Project", "space_group": "Pbam", "cell": {"a": 5.721, "b": 10.713, "c": 3.325}, "sites": [["V", "4g", 0.2038, 0.1284, 0], ["O", "2a", 0, 0, 0], ["O", "4g", 0.0307, 0.2518, 0], ["O", "4h", 0.181, 0.5978, 0.5]]}}, "notes_on_the_results": {"notes": ["DFT reaches this structure both by itself and after a learned potential has taken the relaxation's first steps. No distortion of lower symmetry was looked for, except any that an order of spins or orbitals brings, so the crystal may be unstable against one.", "The crystal's relaxation moved far from the starting structure.", "Through its 5 O, V shares corners with 5 V (V–O–V 129 to 180°).", "The crystal lies 62 meV per atom above another structure of this formula, one from our own calculations in space group P4/n. That structure has a formation energy of −2.478 eV per atom and 12.6 Å³ per atom, and is listed with 14 atoms in its primitive cell. On its own mesh of k-points, that structure's gap is 1.5 eV in r²SCAN.", "Another structure of this formula, a measured one (COD 2020756) in space group Pmmn, lies 50 meV per atom below the crystal.", "No moments survive from a start with parallel spins.", "The band gap is indirect, from the zone-boundary point k = (0, 0, 0.5) to Γ. The least direct gap lies at Γ. Here k is in the reciprocal axes of the conventional cell."]}, "run_times": {"relaxation_and_ground_state": ["The learned potential PET-OMat, first guess at the structure, which DFT may not use (14 atoms): 9 s on 4 vCPUs (Intel Xeon).", "r²SCAN single point, 3 runs (14 atoms): from 12 s (192 k-points) to 15 s (60 k-points, spin-polarised) on 4 vCPUs (AMD EPYC), summing to 42 s.", "r²SCAN relaxation, 4 runs (14 atoms): from 8 s (48 k-points, 2 steps) to 21 s (48 k-points, 9 steps) on 4 vCPUs (AMD EPYC), summing to 57 s.", "r²SCAN single point with band energies (14 atoms, 48 k-points, bands at 94 k-points): 10 s on 16 vCPUs (AMD EPYC).", "r²SCAN single point with band energies (14 atoms, 48 k-points, bands at 14 k-points): 8 s on 4 vCPUs (AMD EPYC).", "Together these used 10 vCPU-minutes."]}}